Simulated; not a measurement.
{"formula": "Sc2MgHfRh4", "space_group": "R-3m", "property": "orbital make-up of the electronic states", "method": {"name": "r²SCAN, with Löwdin's projections of the states", "program": "our DFT code", "known_error": "In our tests on 61 crystals, our DFT code and VASP agreed within 0.05 eV on a centre and 1 point on a share nine times in ten, but another choice of orbitals often changes a share by 10 to 60% of itself, and typically moves a centre by 0.1 eV, or by 0.3 for an early metal's d and 0.7 for a metal's p."}, "notes": ["Our DFT code projects the states on free atoms' orbitals, made orthogonal by Löwdin's method, and our own script averages over energy, so counts and shares are approximate.", "A shell's centre is the mean energy of the middle 80% of its filled states, over all its element's atoms, and its marks are the means around their 10% and 90% points. Its count includes its share of the bonds, so a formally empty shell has one too.", "Energies are from the Fermi level, and states are counted down to −12 eV, or −17 for Sc 3d and Hf 5d. A shell may have gaps between its marks, so its centre is a mean and needn't be a level. Weight in a distant band can pull a mark far out, and the centre too.", "Densities of states are of both spins, and are converged to about 5%, except beside narrow peaks and in dips. Those at the Fermi level are averaged over about 0.1 eV, so beside a steep edge they take in its tail.", "The rest of the states lies in shells that aren't named, such as most elements' outer s, or in no orbital, as between the atoms. Most metals' empty p shells aren't projected on, so their neighbours' counts and shares take in part of that weight.", "The d shell of Sc is wide enough to take in part of the neighbours' states, so its weight in the filled states and at the Fermi level can be too high.", "These states are calculated without spin–orbit coupling, which would split Hf 5d."], "values": {"filled_shells": {"Sc 3d": {"electrons_per_atom": 1.8, "centre_eV": -2.78, "lower_mark_eV": -4.6, "upper_mark_eV": -0.7}, "Hf 5d": {"electrons_per_atom": 2.8, "centre_eV": -3.29, "lower_mark_eV": -4.6, "upper_mark_eV": -1.0}, "Rh 4d": {"electrons_per_atom": 8.5, "centre_eV": -3.0, "lower_mark_eV": -4.4, "upper_mark_eV": -1.8}}, "states_at_the_fermi_level_per_eV_per_atom": 0.23, "mean_states_per_eV_per_atom_in_ranges_from_the_fermi_level": {"−1.5 to 0 eV": 0.37, "−0.3 to 0 eV": 0.22, "0 to 0.3 eV": 0.32, "0 to 1.5 eV": 0.66}, "shares_at_the_fermi_level_percent": {"Rh 4d": 35, "Sc 3d": 23, "Hf 5d": 14, "the rest": 28}, "states_at_the_fermi_level_per_eV_per_atom_of_its_element": {"Sc 3d": 0.21, "Hf 5d": 0.27, "Rh 4d": 0.17}}, "structure": {"cell": {"a": 4.521, "c": 22.055}, "sites": [["Sc", "6c", 0, 0, 0.2549], ["Mg", "3a", 0, 0, 0], ["Hf", "3b", 0, 0, 0.5], ["Rh", "6c", 0, 0, 0.1271], ["Rh", "6c", 0, 0, 0.3777]], "relaxed_in": "r²SCAN", "starting_structure": "a calculated one from the Alexandria database"}, "ground_state": {"method": "r²SCAN", "program": "our DFT code", "energy_above_hull_meV_per_atom": 8, "magnetic_order": "none"}, "notes_on_the_results": {"notes": ["Within 1.5 eV of the Fermi level the density of states, per eV and atom and averaged over about 0.1 eV, is highest (0.94) at the upper end of that range. Within 1.5 eV of the Fermi level it is lowest (0.21) at −0.10 eV."]}, "run_times": {"this_property": ["Our DFT code, r²SCAN single point with density of states (8 atoms, 9×9×9 k-mesh, 17×17×17 k-mesh for the density of states): 28 s on 16 vCPUs (AMD EPYC)."]}}